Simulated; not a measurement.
{"formula": "AuRhBr4", "space_group": "C2/c", "property": "electric field gradients and quadrupole couplings", "method": {"name": "r²SCAN+rVV10", "program": "dft", "known_error": "These runs use's own PAW data, which differ from the ground state's."}, "notes": ["The gradients are for atoms at rest. Vzz is the tensor's principal value of largest size. A coupling is the size of eQVzz/h, for the isotope's tabulated quadrupole moment Q (Stone, IAEA, INDC(NDS)-0833, 2021). A site's number counts its element's sites in the structure's order.", "Spin–orbit coupling is left out, which can move the gradients at and beside Au. In our tests it moved some heavy elements' by next to nothing, and Bi's in Bi₂Se₃ by over half.", "The remaining notes are on the crystal's structure and ground state.", "In our tests on compounds of Rh, Ir, Pd, Pt or Au with oxygen or a halogen, the gap in r²SCAN+rVV10 was typically 30 to 50% narrower than HSE06's, which may itself be too wide."], "values": {"sites": {"Au": {"Vzz_1e21_V_per_m2": -36.6, "asymmetry": 0.04, "Vzz_axis": "towards a neighbouring Br", "isotope": "197Au", "quadrupole_coupling_size_MHz": 484, "highest_NQR_line_MHz": 242}, "Rh": {"Vzz_1e21_V_per_m2": 2.25, "asymmetry": 0.1}, "Br1": {"Vzz_1e21_V_per_m2": -45.1, "asymmetry": 0.24, "isotope": "79Br", "quadrupole_coupling_size_MHz": 336, "highest_NQR_line_MHz": 170}, "Br2": {"Vzz_1e21_V_per_m2": -41.3, "asymmetry": 0.47, "isotope": "79Br", "quadrupole_coupling_size_MHz": 308, "highest_NQR_line_MHz": 160}}}, "structure": {"cell": {"a": 6.65, "b": 17.621, "c": 6.297, "beta": 96.2}, "sites": [["Au", "4e", 0, 0.1581, 0.25], ["Rh", "4e", 0, 0.552, 0.25], ["Br", "8f", 0.2125, 0.453, 0.449], ["Br", "8f", 0.2072, 0.3457, 0.9426]], "relaxed_in": "r²SCAN+rVV10", "starting_structure": "a calculated one from the Alexandria database"}, "ground_state": {"method": "r²SCAN+rVV10", "program": "dft", "energy_above_hull_meV_per_atom": 78, "magnetic_order": "none"}, "notes_on_the_results": {"notes": ["By Löwdin's projections in the DFT code, Au's d orbitals hold 9.71 electrons, and dxy + dx²−y² − (dxz + dyz)/2 − dz² is +0.23, with z along the axis of Vzz. These counts move charge from anions to cations, so they compare only between sites with like neighbours, and to about 0.03 electron. A positive imbalance makes Vzz more positive, but uneven p orbitals, which aren't counted, often outweigh it.", "The gradient at Au is less sure than the known error says. Those of linear gold(I) were 11 to 38% too small, and those of square-planar gold(III) up to 1.9 mm/s off, most of all where the measured one is near zero."]}, "run_times": {"this_property": ["r²SCAN+rVV10 single point with electric field gradients (12 atoms, 108 k-points): 38 s on 4 vCPUs (Intel Xeon).", "r²SCAN+rVV10 single point (12 atoms, 108 k-points): 15 s on 16 vCPUs (Intel Xeon).", "Together these used 6.5 vCPU-minutes."]}}